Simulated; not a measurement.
{"formula": "Ca2Pt2InGe3", "space_group": "Cm", "property": "optical response and colour of a metal", "method": {"name": "r²SCAN", "program": "dft", "known_error": "In our tests on 21 metals, its reflectance near 633 nm missed the measured one by 4 percentage points in the median, but by 19 to 28 in copper, TiN and AuAl₂, and in an earlier test by 38 in VN."}, "notes": ["The spectrum is that of independent particles, without local fields or spin–orbit coupling. The free electrons' damping isn't calculated, but taken as 0.1 eV. The transitions between bands are smeared by 0.1 eV, and their lifetimes, which would smooth peaks and dips, are left out.", "A reflectance is a flat surface's at normal incidence, and the colour is that of its mirror reflection in daylight. They and ε are means over polarisations. The film is free-standing and has that mean ε, and the sunlight is AM1.5G. The sphere is far smaller than the wavelength, and a value for a range is a mean over photon energy.", "The lowest plasmon is taken as the first energy at which ε₁ rises through zero with an ε₂ under 2, or under 5 if that zero is sharp. The strongest peak of energy loss can lie far higher. Over 8 eV ε₁ often grazes zero, so the plasmon can be many eV wide, and another zero could have counted. Its energy hasn't been tested against measurement."], "values": {"unscreened_plasma_energy_of_free_electrons_eV": 4.48, "least_unscreened_plasma_energy_over_polarisations_eV": 4.11, "polarisation_of_plasmon_and_onset": "in the direction in which the crystal conducts best", "lowest_plasmon_eV": 14.16, "interband_onset_eV": null, "reflectance_percent": {"450 nm": 47, "550 nm": 47, "633 nm": 46, "650 nm": 46}, "permittivity_at_633_nm": {"ε1": 1.7, "ε2": 14}, "interband_ε2": {"0.5 eV": 47, "0.75 eV": 37, "1 eV": 26, "1.25 eV": 17, "1.5 eV": 15, "2 eV": 14, "3 eV": 12, "5 eV": 8.5}, "colour_CIELAB": {"L*": 74, "a*": -2, "b*": 0, "C*": 2}, "sunlight_absorbed_by_an_opaque_piece_percent": 45, "daylight_through_a_10_nm_film_percent": 30, "width_of_hyperbolic_range_eV": 0.0, "absorption_of_a_small_sphere_in_water_um2_per_um3": {"400 to 700 nm": 17, "700 to 1350 nm": 7.8}, "mean_interband_ε2_from_800_to_2500_nm": 27}, "structure": {"cell": {"a": 10.619, "b": 4.292, "c": 7.013, "beta": 91.43}, "sites": [["Ca", "2a", 0, 0, 0], ["Ca", "2a", 0.1545, 0, 0.5237], ["Pt", "2a", 0.2748, 0, 0.0118], ["Pt", "2a", 0.8698, 0, 0.5434], ["In", "2a", 0.4448, 0, 0.3187], ["Ge", "2a", 0.4331, 0, 0.7242], ["Ge", "2a", 0.7106, 0, 0.8241], ["Ge", "2a", 0.7279, 0, 0.2236]], "relaxed_in": "r²SCAN", "starting_structure": "a calculated one from the Open Quantum Materials Database"}, "ground_state": {"method": "r²SCAN", "program": "dft", "energy_above_hull_meV_per_atom": 65, "magnetic_order": "none"}, "notes_on_the_results": {"notes": ["The free electrons' plasma energy is 4.48 eV (4.7 along b, 4.7 at 18° from c and 4.1 at 19° from a). The plasmon is given for light polarised in the direction in which the crystal conducts best. That polarisation's ε₁ first rises through zero at 1.61 eV, but with an ε₂ of 11 that is too damped to count as a plasmon. The lowest zero that is sharp, or has little loss, is the plasmon at 14.16 eV.", "For light polarised in the direction in which the crystal conducts best, the ε₂ of the transitions between bands is already over 1 at 0.3 eV, the lowest energy that is looked at, so no onset is given. A clear window, in which it stays under 1 just above the plasmon, is looked for only where the plasmon lies under 5 eV.", "At 633 nm, by axis, ε is −1.1 + 16i at 26° from a, 2.0 + 16i at 27° from c and 4.3 + 11i along b. Depending on the polarisation, the reflectance runs from 38 to 50%, a contrast of 11 points by the unrounded values.", "The absorption of a small sphere of it in water has no strong, clear peak between 0.5 and 5 eV, but rises to 60 μm² per μm³ by 5 eV. The sphere's plasmon needs ε₁ near −3.5 and a small ε₂.", "From 1.59 eV to 4.32 eV, ε₁ is negative for one polarisation and positive for another, and that is the widest of several such stretches. But to count as hyperbolic it has to be larger in size than ε₂ in both, and no such range is 0.05 eV wide. Within that stretch it comes nearest at 3.36 eV, where ε is −2.4 + 9.6i at 20° from a and 3.3 + 12i along b."]}, "run_times": {"this_property": ["r²SCAN single point with independent-particle optics (8 atoms, 360 k-points, 124 bands, k·p interpolation between the k-points): 2.9 min on 4 vCPUs (AMD EPYC)."]}}